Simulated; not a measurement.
{"formula": "Mg5Rh6Sb", "space_group": "Immm", "property": "orbital make-up of the electronic states", "method": {"name": "r²SCAN, with Löwdin's projections of the states", "program": "our DFT code", "known_error": "In our tests on 61 crystals, our DFT code and VASP agreed within 0.05 eV on a centre and 1 point on a share nine times in ten, but another choice of orbitals often changes a share by 10 to 60% of itself, and typically moves a centre by 0.1 eV, or by 0.3 for an early metal's d and 0.7 for a metal's p."}, "notes": ["Our DFT code projects the states on free atoms' orbitals, made orthogonal by Löwdin's method, and our own script averages over energy, so counts and shares are approximate.", "A shell's centre is the mean energy of the middle 80% of its filled states, over all its element's atoms, and its marks are the means around their 10% and 90% points. Its count includes its share of the bonds, so a formally empty shell has one too.", "Energies are from the Fermi level, and states are counted down to −12 eV, or −17 for Sb 5s and Sb 5p. A shell may have gaps between its marks, so its centre is a mean and needn't be a level. Weight in a distant band can pull a mark far out, and the centre too.", "Densities of states are of both spins, and are converged to about 5%, except beside narrow peaks and in dips. Those at the Fermi level are averaged over about 0.1 eV, so beside a steep edge they take in its tail.", "The rest of the states lies in shells that aren't named, such as most elements' outer s, or in no orbital, as between the atoms. Most metals' empty p shells aren't projected on, so their neighbours' counts and shares take in part of that weight.", "These states are calculated without spin–orbit coupling, which would split Sb 5p."], "structure": {"cell": {"a": 4.395, "b": 6.212, "c": 13.162}, "sites": [["Mg", "2a", 0, 0, 0], ["Mg", "4i", 0, 0, 0.3278], ["Mg", "4j", 0.5, 0, 0.1664], ["Rh", "4h", 0, 0.2444, 0.5], ["Rh", "8l", 0, 0.253, 0.1642], ["Sb", "2d", 0.5, 0, 0.5]], "relaxed_in": "r²SCAN", "starting_structure": "a calculated one from the Alexandria database"}, "values": {"filled_shells": {"Rh 4d": {"electrons_per_atom": 8.8, "centre_eV": -2.08, "lower_mark_eV": -3.8, "upper_mark_eV": -0.8}, "Sb 5s": {"electrons_per_atom": 1.5, "centre_eV": -10.69, "lower_mark_eV": -11.3, "upper_mark_eV": -5.2}, "Sb 5p": {"electrons_per_atom": 3.4, "centre_eV": -4.74, "lower_mark_eV": -6.2, "upper_mark_eV": -1.3}}, "states_at_the_fermi_level_per_eV_per_atom": 0.3, "mean_states_per_eV_per_atom_in_ranges_from_the_fermi_level": {"−1.5 to 0 eV": 1.19, "−0.3 to 0 eV": 0.34, "0 to 0.3 eV": 0.29, "0 to 1.5 eV": 0.29}, "shares_at_the_fermi_level_percent": {"Rh 4d": 67, "Sb 5p": 6, "Sb 5s": 1, "the rest": 27}, "states_at_the_fermi_level_per_eV_per_atom_of_its_element": {"Rh 4d": 0.41, "Sb 5s": 0.025, "Sb 5p": 0.21}}, "ground_state": {"method": "r²SCAN", "program": "our DFT code", "energy_above_hull_meV_per_atom": 0, "magnetic_order": "none"}, "notes_on_the_results": {"notes": ["Within 1.5 eV of the Fermi level the density of states, per eV and atom and averaged over about 0.1 eV, is highest (2.19) at −1.30 eV. It stays above half of that from −2.18 to −0.68 eV, which reaches beyond those 1.5 eV. Within 1.5 eV of the Fermi level it is lowest (0.16) at +0.55 eV."]}, "run_times": {"this_property": ["Our DFT code, r²SCAN single point with density of states (12 atoms, 9×9×9 k-mesh, 16×16×16 k-mesh for the density of states): 54 s on 16 vCPUs (AMD EPYC)."]}}